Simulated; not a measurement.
{"formula": "Zn3MnO4", "space_group": "I-42m", "property": "relaxed structure and formation energy", "method": {"name": "r²SCAN+U (U = 1.7 eV on Mn)", "program": "dft", "known_error": "On oxides and halides with a U in our tests, it missed measured formation enthalpies by 0.03 eV per atom and volumes by 1% on average. Its competing phases and elements may have used any of our builds. Put on one zero, their energies agreed within 0.13 meV per atom in nine of ten, but about one magnetic run in fifty ended in another state."}, "notes": ["A learned potential took the relaxation's first steps, and DFT finished it. No distortion of lower symmetry was looked for, except any that an order of spins or orbitals brings, so the crystal may be unstable against one.", "The hull is built from a list of measured and predicted phases of these elements, in the same method. Most of those were relaxed by a learned potential and then loosely by DFT, which in a few left the potential's cell as it was.", "The energies of the metals with a U, and of O₂, F₂ and Cl₂, each have a shift that is fitted to measured formation enthalpies.", "A label such as Zn1 counts that element's sites, in the structure's order.", "The formation energy is relative to hcp Zn, Mn's fitted energy and O₂'s fitted energy.", "Its gap is called direct or indirect in the zone of the magnetic cell, which is twice as large as the crystal's primitive cell and folds its bands.", "In our tests on oxides of divalent Mn or Ni, the gap in r²SCAN with a U was mostly too narrow, by up to 1.8 eV.", "r²SCAN+U can choose the wrong magnetic order, or give one to a crystal that really has none."], "values": {"formation_energy_eV_per_atom": -1.754, "energy_above_hull_meV_per_atom": 22, "band_gap_eV": 0.74, "gap_is_direct": true, "least_direct_gap_eV": 0.74, "density_g_per_cm3": 5.36, "volume_Å3_per_atom": 12.19, "magnetic_order": "antiferromagnetic", "kind_of_order_is_decided_in_this_method": true, "net_moment_μB_per_formula_unit": 0.0, "dimensions_of_bonding": 3, "is_polar": false, "nearest_neighbours_Å": {"Zn–O": 1.97, "Mn–O": 2.05}, "neighbours": {"Zn1": "4 O at 1.97 Å [ZnO₄ tetrahedron]", "Zn2": "4 O at 1.98 Å [ZnO₄ tetrahedron]", "Mn": "4 O at 2.05 Å [MnO₄ tetrahedron]", "O": "3 Zn (1 at 1.97 and 2 at 1.98 Å) and 1 Mn at 2.05 Å"}, "shortest_distances_of_other_pairs_Å": {"Zn–Zn": 3.25, "Zn–Mn": 3.25}, "lowest_mixture_of_other_formulas": [{"formula": "ZnO", "space_group": "P6_3mc", "share_of_atoms": 0.75, "formation_energy_eV_per_atom": -1.71, "structure_is_from": "the Materials Project"}, {"formula": "MnO", "space_group": "Fm-3m", "share_of_atoms": 0.25, "formation_energy_eV_per_atom": -1.97, "structure_is_from": "the Materials Project"}], "energy_above_that_mixture_meV_per_atom": 22}, "structure": {"cell": {"a": 4.607, "c": 9.19}, "sites": [["Zn", "2a", 0, 0, 0], ["Zn", "4d", 0, 0.5, 0.25], ["Mn", "2b", 0, 0, 0.5], ["O", "8i", 0.2423, 0.2423, 0.1284]], "relaxed_in": "r²SCAN+U (U = 1.7 eV on Mn)", "before_relaxation": {"source": "a calculated one from the Alexandria database", "space_group": "I-42m", "cell": {"a": 4.686, "c": 9.331}, "sites": [["Zn", "2a", 0, 0, 0], ["Zn", "4d", 0, 0.5, 0.25], ["Mn", "2b", 0, 0, 0.5], ["O", "8i", 0.2426, 0.2426, 0.1282]]}}, "notes_on_the_results": {"notes": ["Through its 4 O, each Zn shares corners with 8 Zn (Zn–O–Zn 111°) and 4 Mn. Through its 4 O, Mn shares corners with 12 Zn.", "Another structure of this formula, one from Alexandria in space group Pmn2_1, lies 10 meV per atom below the crystal. That structure has a formation energy of −1.764 eV per atom and 12.2 Å³ per atom, and is listed with 16 atoms in its primitive cell. On its own mesh of k-points, that structure's gap is 0.6 eV in r²SCAN+U (a full calculation may find another magnetic order, and a gap that differs by about 1 eV).", "Occupations of the d shells' natural orbitals, out of 1 for each spin, with U = 1.7 eV on Mn: Mn, majority 1.00 × 2, 0.99 × 3 and minority 0.08 × 3, 0.04 × 2."]}, "run_times": {"relaxation_and_ground_state": ["The learned potential PET-OMat, first guess at the structure, which DFT may not use (8 atoms): 8 s on 4 vCPUs (AMD EPYC).", "r²SCAN+U single point, 9 runs (spin-polarised): from 9 s (8 atoms, 5×5×5 k-mesh) to 21 s (16 atoms, 128 k-points, light settings) on 4 vCPUs (AMD EPYC), summing to 2.1 min.", "r²SCAN+U single point, 2 runs (16 atoms, spin-polarised): 11 s (128 k-points, light settings) and 18 s (216 k-points) on 16 vCPUs (AMD EPYC).", "r²SCAN+U search for the lowest filling of the orbitals (8 atoms, 32 k-points, spin-polarised, light settings): 6 s on 4 vCPUs (AMD EPYC).", "r²SCAN+U relaxation (8 atoms, 200 k-points, spin-polarised, 5 steps): 17 s on 4 vCPUs (AMD EPYC).", "r²SCAN+U single point with band energies, 3 runs (16 atoms, 216 k-points, spin-polarised): from 13 s (bands at 7 k-points) to 25 s (bands at 103 k-points) on 16 vCPUs (AMD EPYC), summing to 52 s.", "Together these used 32 vCPU-minutes."]}}